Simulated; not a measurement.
{"formula": "TaSe4", "space_group": "P4/mcc", "property": "surface energy and work function", "of": {"face": "(1 0 0)", "termination": "Se, with Se at 1.19 Å and Ta at 1.99 Å beneath it as cut"}, "method": {"name": "r²SCAN on a slab", "program": "dft", "known_error": "In our r²SCAN tests, work functions were 0.2 eV too low on average and up to 0.7 (37 faces of 16 crystals), and five elements' mean surface energies within 21% of measurement; compounds' are untested."}, "notes": ["The surface stress is rough: in our test on one face of a metal, it went from 0.8 to 1.9 N/m with the mesh and the thickness.", "The cut breaks 5.2 Se–Se (2.55 Å) bonds per nm², for the two new faces together.", "The slab is bare and stoichiometric. A learned potential (PET-OMat) chose its cut and starting positions, from which r²SCAN relaxed it. A reconstruction may have been missed, and no other thickness was tried.", "The values leave out spin–orbit coupling."], "caution": "Some of these results are doubtful; see the notes after them.", "values": {"surface_energy_J_per_m2": 0.052, "work_function_eV": 5.43, "tensile_surface_stress_averaged_over_directions_N_per_m": 0.0, "outer_atoms_move_out_from_slab_middle_A": {"Se": -0.06}}, "structure": {"cell": {"a": 5.968, "c": 6.433}, "sites": [["Ta", "2a", 0, 0, 0.25], ["Se", "8m", 0.1338, 0.3333, 0]], "relaxed_in": "r²SCAN", "starting_structure": "a calculated one, made by putting other elements into a structure from the Materials Project or the Crystallography Open Database and relaxing it with the learned potential PET-OMat", "slab": {"atoms": 30, "thickness_A": 17.9, "surface_cell": {"a": 5.97, "b": 6.43, "gamma": 90.0}}}, "ground_state": {"method": "r²SCAN", "program": "dft", "energy_above_hull_meV_per_atom": 46, "magnetic_order": "none"}, "notes_on_the_results": {"notes": ["The surface energy is so low that long-range dispersion forces, which r²SCAN lacks, may add much to it.", "The atoms of so soft a crystal can stay where the learned potential left them, with forces under the limit, so the outer atoms' moves are unsure."]}, "run_times": {"this_property": ["The learned potential PET-OMat, first guess at the structure, which DFT may not use (10 atoms): 9 s on 4 vCPUs (AMD EPYC).", "The learned potential PET-OMat, screening and relaxations of candidate slabs, 3 runs (at most 112 atoms): from 33 s (1 face) to 3.1 min (13 faces) on 16 vCPUs, summing to 4.7 min.", "r²SCAN relaxation in a fixed cell (30 atoms, 42 k-points, cell with vacuum, 7 steps): 2.1 min on 4 vCPUs (Intel Xeon 6975P-C).", "r²SCAN single point, 4 runs: from 21 s (10 atoms, 1,125 k-points) to 1.8 min (30 atoms, 90 k-points, cell with vacuum) on 4 vCPUs, summing to 3.8 min.", "r²SCAN relaxation in a fixed cell, 2 runs (cell with vacuum): 37 s (30 atoms, 30 k-points, 6 steps) and 78 s (40 atoms, 18 k-points, 7 steps) on 16 vCPUs (AMD EPYC).", "r²SCAN single point, 2 runs (cell with vacuum): 27 s (30 atoms, 63 k-points) and 71 s (40 atoms, 45 k-points) on 16 vCPUs (AMD EPYC).", "Together these used 2.6 vCPU-hours.", "These runs were for 3 cuts of its faces together."]}}